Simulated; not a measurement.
{"formula": "GdPtSb", "space_group": "F-43m", "property": "Bader charges", "method": {"name": "r²SCAN, with Bader's analysis of the density", "program": "our DFT code", "known_error": "In our tests on over 100 crystals, our DFT code's and VASP's mean charges of an element differed by 0.01 e in the median, and by about 0.3 e at most, in perchlorates, where our DFT code's match a calculation with all the electrons."}, "notes": ["A Bader charge is not an oxidation state: in a salt it's usually smaller, and in an alloy it also counts how the atoms share the space.", "Our own script averages the atoms' charges, and gives any maximum of the density on a bond between two like atoms of a non-metal or metalloid to those atoms.", "The values leave out spin–orbit coupling.", "The remaining notes are on the crystal's structure and ground state.", "The ground state's two gaps alone don't show whether spin–orbit coupling has inverted the bands.", "With spin–orbit coupling a gap in r²SCAN is usually too narrow, unless the bands are inverted, so it needn't be nearer the real one than the gap without.", "r²SCAN can choose the wrong magnetic order, or give one to a crystal that really has none."], "caution": "The crystal's structure or ground state is in some doubt; see the notes after the results.", "values": {"mean_charges_e": {"Gd": 1.63, "Pt": -1.37, "Sb": -0.26}, "mean_basin_volumes_Å3": {"Gd": 17.6, "Pt": 26.1, "Sb": 29.1}}, "structure": {"cell": {"a": 6.629}, "sites": [["Gd", "4a", 0, 0, 0], ["Pt", "4c", 0.25, 0.25, 0.25], ["Sb", "4b", 0.5, 0.5, 0.5]], "relaxed_in": "r²SCAN", "starting_structure": "a calculated one from the Materials Project"}, "ground_state": {"method": "r²SCAN", "program": "our DFT code", "energy_above_hull_meV_per_atom": 0, "magnetic_order": "antiferromagnetic"}, "notes_on_the_results": {"notes": ["The remaining notes are on the crystal's structure and ground state.", "Learned potentials relaxed some other structures of this formula and put them higher, and DFT didn't calculate them, so one may still be lower.", "Without spin–orbit coupling, a narrow gap in r²SCAN of a compound of Sb, Te, Hg or Tl can be too wide as well as too narrow."]}, "run_times": {"this_property": ["Our DFT code, r²SCAN single point with Bader charges (6 atoms, 256 k-points, spin-polarised): 29 s on 4 vCPUs (AMD EPYC)."]}}